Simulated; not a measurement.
{"material": "amorphous Ti₀.₇Nb₀.₃O₂.₁₅ on GaN", "family": "amorphous insulators on GaN and silicon carbide", "design": {"channel": "GaN", "host": "Ti", "guest": "Nb", "share": 0.3, "nitrogen": 0}, "what": "one periodic stack of amorphous Ti₀.₇Nb₀.₃O₂.₁₅ and GaN(0001), with two interfaces", "formula": "Ga120Nb10Ti24H18N120O82", "method": "Quenched from the melt with the learned potential PET-MAD, and partly relaxed in r²SCAN with the channel's inner planes held. The barriers use this stack's line-up, HSE06 edges for the channel, and dielectric-dependent PBE0 edges for the vibrating glass. The channel is two mirrored halves, whose backs are capped with hydrogen and face each other across a gap.", "check_against_measurements": {"summary": "Barriers for holes were compared with 18 photoemission values from three groups, mostly of simple oxides on GaN. A change of insulator within one group's values was 0.63 eV off, against 1.03 eV for predicting no change, but among the metal oxides alone it was hardly better than predicting no change. Barriers for electrons failed the same check (1.6 eV off, no better than no change), and oxynitrides, the interface's own dipole and the other properties are unchecked.", "properties": {"barrier for holes": {"bar": "missed, with an error in a change of 0.63 eV, where 0.5 was allowed and predicting no change gives 1.03", "least_change_taken_as_resolved": "0.65 eV"}}, "failed": {"barrier for electrons": "an error in a change of 1.63 eV, against a bar of 0.50 and 1.60 for predicting no change"}}, "known_limit": "Against 12 measured cases on GaN and SiC, ten of this method's conduction edges were within about 0.8 eV, as often high as low. MgO's was about 3 eV too low, and that of an oxide of Al and Ti 1.5 eV too high. So a change in the barrier for electrons between insulators was no better than predicting none.", "caveats": ["By our own rule, a cell is partly crystallised if its cations' strongest Bragg peak is over half a perfect crystal's. Glassy ones have 0.15 to 0.4 of it, and some lie between.", "The hybrid's gaps of these glasses can miss those of real films by about 2 eV either way. Silica's is 9.9 eV against a measured 8.9 (Afanas'ev and Stesmans, 2000), and MgO's barriers on GaN are 2.3 eV for holes and 0.1 for electrons, against a measured 1.2 and 2.8 (Supardan and colleagues, 2019)."], "against_photoemission": "This very pair wasn't compared. In the check's TiO₂ on GaN, the insulator's conduction edge over the channel's valence edge is 0.53 eV above one group's measured value, and the barrier for holes is 0.34 eV above one group's measured value. This design may miss by another amount.", "quench_ps": 13.8, "partly_crystallised": false, "strongest_bragg_peak_of_the_cations": 0.36, "barriers_ev": {"electrons": 0.666, "holes": 1.226}, "r2scan_gap_at_one_k_point_ev": 2.413, "largest_force_left_ev_angstrom": 0.11, "structure_from_learned_potential": {"lattice_angstrom": [[9.567, 5.524, 0.0], [-9.567, 5.524, 0.0], [0.0, 0.0, 46.03]], "sites_fractional": [["Ga", 0.9945, 0.5019, 0.6077], ["Ga", 0.1657, 0.8358, 0.6079], ["Ga", 0.0008, 0.0013, 0.6093], ["Ga", 0.1662, 0.3397, 0.6104], ["Ga", 0.3297, 0.6698, 0.6101], ["Ga", 0.3334, 0.1708, 0.6086], ["Ga", 0.5023, 0.5041, 0.6109], ["Ga", 0.6655, 0.8395, 0.61], ["Ga", 0.4951, 0.0005, 0.6103], ["Ga", 0.6656, 0.3368, 0.6097], ["Ga", 0.8351, 0.6723, 0.607], ["Ga", 0.8276, 0.1704, 0.6108], ["N", 0.1628, 0.6672, 0.5948], ["N", 0.3331, 0.0042, 0.5949], ["N", 0.1659, 0.1729, 0.5962], ["N", 0.3361, 0.5049, 0.5967], ["N", 0.4967, 0.8346, 0.5958], ["N", 0.4998, 0.3374, 0.596], ["N", 0.666, 0.673, 0.596], ["N", 0.835, 0.0059, 0.5967], ["N", 0.661, 0.1676, 0.5958], ["N", 0.83, 0.5025, 0.5945], ["N", 0.0008, 0.8367, 0.5942], ["N", 0.9959, 0.3334, 0.5959], ["Ga", 0.1665, 0.6667, 0.5528], ["Ga", 0.334, 0.0007, 0.5529], ["Ga", 0.1665, 0.1677, 0.5535], ["Ga", 0.3341, 0.5008, 0.5539], ["Ga", 0.4994, 0.8334, 0.5535], ["Ga", 0.5003, 0.3341, 0.5534], ["Ga", 0.6659, 0.6675, 0.5534], ["Ga", 0.8337, 0.001, 0.5537], ["Ga", 0.6658, 0.1666, 0.5535], ["Ga", 0.8328, 0.4999, 0.5525], ["Ga", 0.0004, 0.8339, 0.5524], ["Ga", 0.9993, 0.3326, 0.5534], ["N", 0.0, 0.5, 0.5392], ["N", 0.1667, 0.8333, 0.5392], ["N", 0.0, 0.0, 0.5392], ["N", 0.1667, 0.3333, 0.5392], ["N", 0.3333, 0.6667, 0.5392], ["N", 0.3333, 0.1667, 0.5392], ["N", 0.5, 0.5, 0.5392], ["N", 0.6667, 0.8333, 0.5392], ["N", 0.5, 0.0, 0.5392], ["N", 0.6667, 0.3333, 0.5392], ["N", 0.8333, 0.6667, 0.5392], ["N", 0.8333, 0.1667, 0.5392], ["Ga", 0.0, 0.5, 0.4967], ["Ga", 0.1667, 0.8333, 0.4967], ["Ga", 0.0, 0.0, 0.4967], ["Ga", 0.1667, 0.3333, 0.4967], ["Ga", 0.3333, 0.6667, 0.4967], ["Ga", 0.3333, 0.1667, 0.4967], ["Ga", 0.5, 0.5, 0.4967], ["Ga", 0.6667, 0.8333, 0.4967], ["Ga", 0.5, 0.0, 0.4967], ["Ga", 0.6667, 0.3333, 0.4967], ["Ga", 0.8333, 0.6667, 0.4967], ["Ga", 0.8333, 0.1667, 0.4967], ["N", 0.1667, 0.6667, 0.4828], ["N", 0.3333, 1.0, 0.4828], ["N", 0.1667, 0.1667, 0.4828], ["N", 0.3333, 0.5, 0.4828], ["N", 0.5, 0.8333, 0.4828], ["N", 0.5, 0.3333, 0.4828], ["N", 0.6667, 0.6667, 0.4828], ["N", 0.8333, 1.0, 0.4828], ["N", 0.6667, 0.1667, 0.4828], ["N", 0.8333, 0.5, 0.4828], ["N", 0.0, 0.8333, 0.4828], ["N", 1.0, 0.3333, 0.4828], ["Ga", 0.1667, 0.6667, 0.4403], ["Ga", 0.3333, 1.0, 0.4403], ["Ga", 0.1667, 0.1667, 0.4403], ["Ga", 0.3333, 0.5, 0.4403], ["Ga", 0.5, 0.8333, 0.4403], ["Ga", 0.5, 0.3333, 0.4403], ["Ga", 0.6667, 0.6667, 0.4403], ["Ga", 0.8333, 1.0, 0.4403], ["Ga", 0.6667, 0.1667, 0.4403], ["Ga", 0.8333, 0.5, 0.4403], ["Ga", 0.0, 0.8333, 0.4403], ["Ga", 1.0, 0.3333, 0.4403], ["N", 0.0, 0.5, 0.4264], ["N", 0.1667, 0.8333, 0.4264], ["N", 0.0, 0.0, 0.4264], ["N", 0.1667, 0.3333, 0.4264], ["N", 0.3333, 0.6667, 0.4264], ["N", 0.3333, 0.1667, 0.4264], ["N", 0.5, 0.5, 0.4264], ["N", 0.6667, 0.8333, 0.4264], ["N", 0.5, 0.0, 0.4264], ["N", 0.6667, 0.3333, 0.4264], ["N", 0.8333, 0.6667, 0.4264], ["N", 0.8333, 0.1667, 0.4264], ["Ga", 0.0, 0.5, 0.3839], ["Ga", 0.1667, 0.8333, 0.3839], ["Ga", 0.0, 0.0, 0.3839], ["Ga", 0.1667, 0.3333, 0.3839], ["Ga", 0.3333, 0.6667, 0.3839], ["Ga", 0.3333, 0.1667, 0.3839], ["Ga", 0.5, 0.5, 0.3839], ["Ga", 0.6667, 0.8333, 0.3839], ["Ga", 0.5, 0.0, 0.3839], ["Ga", 0.6667, 0.3333, 0.3839], ["Ga", 0.8333, 0.6667, 0.3839], ["Ga", 0.8333, 0.1667, 0.3839], ["N", 0.1667, 0.6667, 0.37], ["N", 0.3333, 1.0, 0.37], ["N", 0.1667, 0.1667, 0.37], ["N", 0.3333, 0.5, 0.37], ["N", 0.5, 0.8333, 0.37], ["N", 0.5, 0.3333, 0.37], ["N", 0.6667, 0.6667, 0.37], ["N", 0.8333, 1.0, 0.37], ["N", 0.6667, 0.1667, 0.37], ["N", 0.8333, 0.5, 0.37], ["N", 0.0, 0.8333, 0.37], ["N", 1.0, 0.3333, 0.37], ["H", 0.3333, 1.0, 0.3478], ["H", 0.1667, 0.1667, 0.3478], ["H", 0.3333, 0.5, 0.3478], ["H", 0.5, 0.8333, 0.3478], ["H", 0.6667, 0.6667, 0.3478], ["H", 0.6667, 0.1667, 0.3478], ["H", 0.8333, 0.5, 0.3478], ["H", 0.0, 0.8333, 0.3478], ["H", 1.0, 0.3333, 0.3478], ["Ga", 0.0015, 0.4987, 0.0015], ["Ga", 0.1653, 0.8316, 0.0007], ["Ga", 0.0027, 0.001, 0.9996], ["Ga", 0.165, 0.3316, 0.9986], ["Ga", 0.3344, 0.6688, 0.0012], ["Ga", 0.3334, 0.1696, 0.0002], ["Ga", 0.5034, 0.5037, 1.0], ["Ga", 0.6701, 0.8374, 0.001], ["Ga", 0.5077, 0.0023, 0.0009], ["Ga", 0.6653, 0.3323, 0.0], ["Ga", 0.8352, 0.6713, 0.9989], ["Ga", 0.8326, 0.1702, 0.9992], ["N", 0.1668, 0.667, 0.0152], ["N", 0.3359, 0.0009, 0.0122], ["N", 0.1668, 0.1681, 0.0144], ["N", 0.3328, 0.499, 0.0126], ["N", 0.5015, 0.833, 0.0147], ["N", 0.5009, 0.3359, 0.0137], ["N", 0.6695, 0.6686, 0.0146], ["N", 0.8378, 0.006, 0.0133], ["N", 0.6698, 0.1714, 0.0156], ["N", 0.8333, 0.5021, 0.0123], ["N", 0.0006, 0.8344, 0.0144], ["N", 0.0014, 0.3326, 0.0144], ["Ga", 0.1667, 0.6667, 0.0569], ["Ga", 0.3338, 0.0002, 0.0558], ["Ga", 0.1663, 0.167, 0.0563], ["Ga", 0.3329, 0.4992, 0.0558], ["Ga", 0.5005, 0.8333, 0.0567], ["Ga", 0.5004, 0.3339, 0.0562], ["Ga", 0.6674, 0.6669, 0.0564], ["Ga", 0.8346, 0.0015, 0.0559], ["Ga", 0.6679, 0.1677, 0.0569], ["Ga", 0.8332, 0.5005, 0.0557], ["Ga", 0.9997, 0.8334, 0.0564], ["Ga", 0.0003, 0.3326, 0.0563], ["N", 0.0, 0.5, 0.0703], ["N", 0.1667, 0.8333, 0.0703], ["N", 0.0, 0.0, 0.0703], ["N", 0.1667, 0.3333, 0.0703], ["N", 0.3333, 0.6667, 0.0703], ["N", 0.3333, 0.1667, 0.0703], ["N", 0.5, 0.5, 0.0703], ["N", 0.6667, 0.8333, 0.0703], ["N", 0.5, 0.0, 0.0703], ["N", 0.6667, 0.3333, 0.0703], ["N", 0.8333, 0.6667, 0.0703], ["N", 0.8333, 0.1667, 0.0703], ["Ga", 0.0, 0.5, 0.1128], ["Ga", 0.1667, 0.8333, 0.1128], ["Ga", 0.0, 0.0, 0.1128], ["Ga", 0.1667, 0.3333, 0.1128], ["Ga", 0.3333, 0.6667, 0.1128], ["Ga", 0.3333, 0.1667, 0.1128], ["Ga", 0.5, 0.5, 0.1128], ["Ga", 0.6667, 0.8333, 0.1128], ["Ga", 0.5, 0.0, 0.1128], ["Ga", 0.6667, 0.3333, 0.1128], ["Ga", 0.8333, 0.6667, 0.1128], ["Ga", 0.8333, 0.1667, 0.1128], ["N", 0.1667, 0.6667, 0.1268], ["N", 0.3333, 1.0, 0.1268], ["N", 0.1667, 0.1667, 0.1268], ["N", 0.3333, 0.5, 0.1268], ["N", 0.5, 0.8333, 0.1268], ["N", 0.5, 0.3333, 0.1268], ["N", 0.6667, 0.6667, 0.1268], ["N", 0.8333, 1.0, 0.1268], ["N", 0.6667, 0.1667, 0.1268], ["N", 0.8333, 0.5, 0.1268], ["N", 0.0, 0.8333, 0.1268], ["N", 1.0, 0.3333, 0.1268], ["Ga", 0.1667, 0.6667, 0.1693], ["Ga", 0.3333, 1.0, 0.1693], ["Ga", 0.1667, 0.1667, 0.1693], ["Ga", 0.3333, 0.5, 0.1693], ["Ga", 0.5, 0.8333, 0.1693], ["Ga", 0.5, 0.3333, 0.1693], ["Ga", 0.6667, 0.6667, 0.1693], ["Ga", 0.8333, 1.0, 0.1693], ["Ga", 0.6667, 0.1667, 0.1693], ["Ga", 0.8333, 0.5, 0.1693], ["Ga", 0.0, 0.8333, 0.1693], ["Ga", 1.0, 0.3333, 0.1693], ["N", 0.0, 0.5, 0.1832], ["N", 0.1667, 0.8333, 0.1832], ["N", 0.0, 0.0, 0.1832], ["N", 0.1667, 0.3333, 0.1832], ["N", 0.3333, 0.6667, 0.1832], ["N", 0.3333, 0.1667, 0.1832], ["N", 0.5, 0.5, 0.1832], ["N", 0.6667, 0.8333, 0.1832], ["N", 0.5, 0.0, 0.1832], ["N", 0.6667, 0.3333, 0.1832], ["N", 0.8333, 0.6667, 0.1832], ["N", 0.8333, 0.1667, 0.1832], ["Ga", 0.0, 0.5, 0.2257], ["Ga", 0.1667, 0.8333, 0.2257], ["Ga", 0.0, 0.0, 0.2257], ["Ga", 0.1667, 0.3333, 0.2257], ["Ga", 0.3333, 0.6667, 0.2257], ["Ga", 0.3333, 0.1667, 0.2257], ["Ga", 0.5, 0.5, 0.2257], ["Ga", 0.6667, 0.8333, 0.2257], ["Ga", 0.5, 0.0, 0.2257], ["Ga", 0.6667, 0.3333, 0.2257], ["Ga", 0.8333, 0.6667, 0.2257], ["Ga", 0.8333, 0.1667, 0.2257], ["N", 0.1667, 0.6667, 0.2396], ["N", 0.3333, 1.0, 0.2396], ["N", 0.1667, 0.1667, 0.2396], ["N", 0.3333, 0.5, 0.2396], ["N", 0.5, 0.8333, 0.2396], ["N", 0.5, 0.3333, 0.2396], ["N", 0.6667, 0.6667, 0.2396], ["N", 0.8333, 1.0, 0.2396], ["N", 0.6667, 0.1667, 0.2396], ["N", 0.8333, 0.5, 0.2396], ["N", 0.0, 0.8333, 0.2396], ["N", 1.0, 0.3333, 0.2396], ["H", 0.3333, 1.0, 0.2618], ["H", 0.1667, 0.1667, 0.2618], ["H", 0.3333, 0.5, 0.2618], ["H", 0.5, 0.8333, 0.2618], ["H", 0.6667, 0.6667, 0.2618], ["H", 0.6667, 0.1667, 0.2618], ["H", 0.8333, 0.5, 0.2618], ["H", 0.0, 0.8333, 0.2618], ["H", 1.0, 0.3333, 0.2618], ["O", 0.0282, 0.9832, 0.6481], ["O", 0.8576, 0.7246, 0.8377], ["O", 0.8341, 0.5665, 0.7949], ["Ti", 0.7917, 0.5347, 0.7581], ["O", 0.765, 0.2558, 0.8441], ["O", 0.274, 0.304, 0.8198], ["O", 0.0272, 0.5305, 0.8124], ["O", 0.7391, 0.8296, 0.8669], ["Nb", 0.6524, 0.168, 0.9368], ["O", 0.8198, 0.0424, 0.6958], ["Ti", 0.4762, 0.8602, 0.9059], ["O", 0.5842, 0.0237, 0.9648], ["Ti", 0.9988, 0.337, 0.935], ["O", 0.13, 0.7894, 0.9611], ["Nb", 0.8628, 0.0597, 0.7689], ["O", 0.828, 0.306, 0.9123], ["Nb", 0.3526, 0.0909, 0.8991], ["O", 0.4905, 0.8917, 0.8684], ["O", 0.3051, 0.2334, 0.9046], ["Ti", 0.7033, 0.7746, 0.7356], ["O", 0.3261, 0.1674, 0.649], ["O", 0.6898, 0.2008, 0.7026], ["O", 0.6841, 0.6071, 0.9027], ["O", 0.3528, 0.1113, 0.7996], ["O", 0.9678, 0.5928, 0.7427], ["O", 0.998, 0.1672, 0.9151], ["Ti", 0.3518, 0.5273, 0.762], ["O", 0.7024, 0.703, 0.6986], ["O", 0.1232, 0.7499, 0.8516], ["O", 0.1909, 0.86, 0.6474], ["O", 0.3717, 0.8844, 0.81], ["O", 0.2676, 0.9532, 0.6952], ["Ti", 0.1408, 0.6259, 0.7358], ["Ti", 0.2955, 0.9409, 0.779], ["Ti", 0.4805, 0.8629, 0.7387], ["O", 0.5769, 0.2338, 0.8988], ["O", 0.0182, 0.69, 0.9111], ["O", 0.5337, 0.5393, 0.9604], ["Nb", 0.8465, 0.0121, 0.8969], ["O", 0.5406, 0.5122, 0.6506], ["O", 0.6599, 0.3487, 0.7539], ["O", 0.3307, 0.0127, 0.8637], ["O", 0.0645, 0.0129, 0.8382], ["O", 0.8734, 0.8733, 0.9156], ["Ti", 0.1307, 0.5034, 0.6676], ["Ti", 0.6739, 0.6258, 0.8646], ["O", 0.6624, 0.9217, 0.7514], ["Nb", 0.086, 0.1901, 0.8279], ["O", 0.783, 0.1764, 0.6503], ["Ti", 0.9902, 0.1878, 0.7036], ["O", 0.6681, 0.8818, 0.649], ["O", 0.1115, 0.8185, 0.7928], ["Nb", 0.7033, 0.5713, 0.6725], ["Nb", 0.2669, 0.1845, 0.7765], ["O", 0.4478, 0.012, 0.9222], ["O", 0.493, 0.5612, 0.8532], ["Ti", 0.0983, 0.6345, 0.8841], ["O", 0.2899, 0.6739, 0.6494], ["Ti", 0.1714, 0.6583, 0.942], ["Ti", 0.3297, 0.8434, 0.8465], ["O", 0.3183, 0.193, 0.9611], ["Ti", 0.3172, 0.8457, 0.6721], ["O", 0.12, 0.3702, 0.8481], ["Ti", 0.1817, 0.1661, 0.9376], ["Ti", 0.0019, 0.8293, 0.9363], ["O", 0.1338, 0.1478, 0.6957], ["O", 0.1711, 0.9834, 0.9173], ["O", 0.2391, 0.043, 0.7519], ["O", 0.1083, 0.4976, 0.9127], ["O", 0.3602, 0.3657, 0.759], ["O", 0.4797, 0.6821, 0.7411], ["O", 0.3581, 0.5716, 0.7998], ["O", 0.138, 0.3027, 0.9579], ["O", 0.5289, 0.7314, 0.9155], ["Nb", 0.649, 0.6884, 0.9373], ["O", 0.2763, 0.753, 0.9058], ["O", 0.6981, 0.8392, 0.9621], ["O", 0.9805, 0.4899, 0.6485], ["O", 0.4867, 0.0291, 0.7537], ["O", 0.2841, 0.6473, 0.852], ["O", 0.776, 0.1752, 0.7645], ["O", 0.6913, 0.4632, 0.8592], ["O", 0.3193, 0.687, 0.9617], ["O", 0.999, 0.1963, 0.7416], ["O", 0.9113, 0.0868, 0.8592], ["O", 0.9487, 0.4766, 0.8673], ["O", 0.642, 0.2971, 0.9601], ["O", 0.7795, 0.4813, 0.6969], ["Ti", 0.9618, 0.3728, 0.8316], ["Ti", 0.8715, 0.8999, 0.8373], ["O", 0.8754, 0.9174, 0.7467], ["O", 0.842, 0.2131, 0.9596], ["O", 0.9902, 0.3579, 0.6935], ["O", 0.8433, 0.7005, 0.9584], ["O", 0.8171, 0.9492, 0.8042], ["Ti", 0.6509, 0.1901, 0.7429], ["Nb", 0.7448, 0.3457, 0.8754], ["Nb", 0.1843, 0.0401, 0.6719], ["O", 0.1697, 0.3834, 0.6495], ["O", 0.957, 0.234, 0.8068], ["O", 0.4813, 0.977, 0.6508], ["O", 0.8415, 0.6786, 0.6472], ["O", 0.7005, 0.6351, 0.7548], ["O", 0.03, 0.4918, 0.9619], ["Ti", 0.3231, 0.5184, 0.8377], ["O", 0.4981, 0.8913, 0.7004], ["O", 0.0423, 0.9958, 0.9604], ["O", 0.6889, 0.0182, 0.9098], ["O", 0.191, 0.658, 0.6975], ["Ti", 0.6667, 0.0077, 0.6719], ["Ti", 0.9936, 0.6839, 0.8167], ["Ti", 0.8015, 0.3451, 0.6766], ["O", 0.287, 0.7854, 0.7524], ["O", 0.0779, 0.1196, 0.7863], ["O", 0.69, 0.3682, 0.6494], ["O", 0.1859, 0.4971, 0.7484]]}, "structure_after_r2scan": {"lattice_angstrom": [[9.567, 5.524, 0.0], [-9.567, 5.524, 0.0], [0.0, 0.0, 46.03]], "sites_fractional": [["Ga", 0.9946, 0.4988, 0.6079], ["Ga", 0.1655, 0.8327, 0.6081], ["Ga", 0.0013, 0.9983, 0.6094], ["Ga", 0.1661, 0.3364, 0.6103], ["Ga", 0.3296, 0.6665, 0.6099], ["Ga", 0.3334, 0.1678, 0.6086], ["Ga", 0.5024, 0.5006, 0.6105], ["Ga", 0.6653, 0.836, 0.6098], ["Ga", 0.4951, 0.9975, 0.6104], ["Ga", 0.6657, 0.3334, 0.6098], ["Ga", 0.835, 0.6692, 0.6071], ["Ga", 0.8276, 0.1666, 0.6105], ["N", 0.1627, 0.6643, 0.5949], ["N", 0.333, 0.0011, 0.595], ["N", 0.1663, 0.17, 0.5961], ["N", 0.336, 0.502, 0.5966], ["N", 0.4967, 0.832, 0.5958], ["N", 0.5001, 0.3341, 0.5957], ["N", 0.6664, 0.6701, 0.5959], ["N", 0.8351, 0.0028, 0.5966], ["N", 0.6611, 0.1648, 0.5959], ["N", 0.8302, 0.4995, 0.5946], ["N", 0.0006, 0.8335, 0.5942], ["N", 0.9961, 0.3308, 0.5959], ["Ga", 0.1663, 0.6664, 0.5529], ["Ga", 0.334, 0.0004, 0.553], ["Ga", 0.1666, 0.1674, 0.5535], ["Ga", 0.3341, 0.5005, 0.5538], ["Ga", 0.4993, 0.8332, 0.5535], ["Ga", 0.5004, 0.3336, 0.5534], ["Ga", 0.6661, 0.6672, 0.5533], ["Ga", 0.8338, 0.0008, 0.5537], ["Ga", 0.6656, 0.1662, 0.5535], ["Ga", 0.8329, 0.4996, 0.5526], ["Ga", 0.0004, 0.8335, 0.5525], ["Ga", 0.9993, 0.3324, 0.5534], ["N", 0.0, 0.5, 0.5392], ["N", 0.1667, 0.8333, 0.5392], ["N", 0.0, 0.0, 0.5392], ["N", 0.1667, 0.3333, 0.5392], ["N", 0.3333, 0.6667, 0.5392], ["N", 0.3333, 0.1667, 0.5392], ["N", 0.5, 0.5, 0.5392], ["N", 0.6667, 0.8333, 0.5392], ["N", 0.5, 0.0, 0.5392], ["N", 0.6667, 0.3333, 0.5392], ["N", 0.8333, 0.6667, 0.5392], ["N", 0.8333, 0.1667, 0.5392], ["Ga", 0.0, 0.5, 0.4967], ["Ga", 0.1667, 0.8333, 0.4967], ["Ga", 0.0, 0.0, 0.4967], ["Ga", 0.1667, 0.3333, 0.4967], ["Ga", 0.3333, 0.6667, 0.4967], ["Ga", 0.3333, 0.1667, 0.4967], ["Ga", 0.5, 0.5, 0.4967], ["Ga", 0.6667, 0.8333, 0.4967], ["Ga", 0.5, 0.0, 0.4967], ["Ga", 0.6667, 0.3333, 0.4967], ["Ga", 0.8333, 0.6667, 0.4967], ["Ga", 0.8333, 0.1667, 0.4967], ["N", 0.1667, 0.6667, 0.4828], ["N", 0.3333, 1.0, 0.4828], ["N", 0.1667, 0.1667, 0.4828], ["N", 0.3333, 0.5, 0.4828], ["N", 0.5, 0.8333, 0.4828], ["N", 0.5, 0.3333, 0.4828], ["N", 0.6667, 0.6667, 0.4828], ["N", 0.8333, 1.0, 0.4828], ["N", 0.6667, 0.1667, 0.4828], ["N", 0.8333, 0.5, 0.4828], ["N", 0.0, 0.8333, 0.4828], ["N", 1.0, 0.3333, 0.4828], ["Ga", 0.1667, 0.6667, 0.4403], ["Ga", 0.3333, 1.0, 0.4403], ["Ga", 0.1667, 0.1667, 0.4403], ["Ga", 0.3333, 0.5, 0.4403], ["Ga", 0.5, 0.8333, 0.4403], ["Ga", 0.5, 0.3333, 0.4403], ["Ga", 0.6667, 0.6667, 0.4403], ["Ga", 0.8333, 1.0, 0.4403], ["Ga", 0.6667, 0.1667, 0.4403], ["Ga", 0.8333, 0.5, 0.4403], ["Ga", 0.0, 0.8333, 0.4403], ["Ga", 1.0, 0.3333, 0.4403], ["N", 0.0, 0.5, 0.4264], ["N", 0.1667, 0.8333, 0.4264], ["N", 0.0, 0.0, 0.4264], ["N", 0.1667, 0.3333, 0.4264], ["N", 0.3333, 0.6667, 0.4264], ["N", 0.3333, 0.1667, 0.4264], ["N", 0.5, 0.5, 0.4264], ["N", 0.6667, 0.8333, 0.4264], ["N", 0.5, 0.0, 0.4264], ["N", 0.6667, 0.3333, 0.4264], ["N", 0.8333, 0.6667, 0.4264], ["N", 0.8333, 0.1667, 0.4264], ["Ga", 0.0, 0.5, 0.3839], ["Ga", 0.1667, 0.8333, 0.3839], ["Ga", 0.0, 0.0, 0.3839], ["Ga", 0.1667, 0.3333, 0.3839], ["Ga", 0.3333, 0.6667, 0.3839], ["Ga", 0.3333, 0.1667, 0.3839], ["Ga", 0.5, 0.5, 0.3839], ["Ga", 0.6667, 0.8333, 0.3839], ["Ga", 0.5, 0.0, 0.3839], ["Ga", 0.6667, 0.3333, 0.3839], ["Ga", 0.8333, 0.6667, 0.3839], ["Ga", 0.8333, 0.1667, 0.3839], ["N", 0.1667, 0.6667, 0.37], ["N", 0.3333, 1.0, 0.37], ["N", 0.1667, 0.1667, 0.37], ["N", 0.3333, 0.5, 0.37], ["N", 0.5, 0.8333, 0.37], ["N", 0.5, 0.3333, 0.37], ["N", 0.6667, 0.6667, 0.37], ["N", 0.8333, 1.0, 0.37], ["N", 0.6667, 0.1667, 0.37], ["N", 0.8333, 0.5, 0.37], ["N", 0.0, 0.8333, 0.37], ["N", 1.0, 0.3333, 0.37], ["H", 0.3333, 1.0, 0.3478], ["H", 0.1667, 0.1667, 0.3478], ["H", 0.3333, 0.5, 0.3478], ["H", 0.5, 0.8333, 0.3478], ["H", 0.6667, 0.6667, 0.3478], ["H", 0.6667, 0.1667, 0.3478], ["H", 0.8333, 0.5, 0.3478], ["H", 0.0, 0.8333, 0.3478], ["H", 1.0, 0.3333, 0.3478], ["Ga", 0.0017, 0.4965, 0.0015], ["Ga", 0.1652, 0.8294, 0.0007], ["Ga", 0.0034, 0.9993, 0.9997], ["Ga", 0.1645, 0.3292, 0.9985], ["Ga", 0.3348, 0.6674, 0.0013], ["Ga", 0.3335, 0.1679, 1.0], ["Ga", 0.5034, 0.502, 0.0001], ["Ga", 0.6702, 0.8354, 0.0007], ["Ga", 0.5081, 0.0002, 0.0009], ["Ga", 0.6646, 0.3296, 0.9998], ["Ga", 0.8347, 0.669, 0.9991], ["Ga", 0.8321, 0.1679, 0.9995], ["N", 0.167, 0.6652, 0.0152], ["N", 0.3361, 0.9992, 0.0121], ["N", 0.1672, 0.1665, 0.0143], ["N", 0.3326, 0.4971, 0.0126], ["N", 0.5021, 0.8313, 0.0147], ["N", 0.501, 0.3341, 0.0136], ["N", 0.6695, 0.6671, 0.0146], ["N", 0.8378, 0.0037, 0.0131], ["N", 0.6698, 0.1697, 0.0155], ["N", 0.8331, 0.4996, 0.0122], ["N", 0.0007, 0.8324, 0.0144], ["N", 0.0014, 0.3306, 0.0144], ["Ga", 0.1667, 0.6666, 0.0569], ["Ga", 0.3338, 0.0, 0.0558], ["Ga", 0.1663, 0.1669, 0.0562], ["Ga", 0.3327, 0.4989, 0.0558], ["Ga", 0.5005, 0.8331, 0.0567], ["Ga", 0.5003, 0.3336, 0.0561], ["Ga", 0.6673, 0.6668, 0.0564], ["Ga", 0.8345, 0.0012, 0.0559], ["Ga", 0.6677, 0.1675, 0.0569], ["Ga", 0.833, 0.5002, 0.0557], ["Ga", 0.9996, 0.8332, 0.0564], ["Ga", 0.0003, 0.3324, 0.0564], ["N", 0.0, 0.5, 0.0703], ["N", 0.1667, 0.8333, 0.0703], ["N", 0.0, 0.0, 0.0703], ["N", 0.1667, 0.3333, 0.0703], ["N", 0.3333, 0.6667, 0.0703], ["N", 0.3333, 0.1667, 0.0703], ["N", 0.5, 0.5, 0.0703], ["N", 0.6667, 0.8333, 0.0703], ["N", 0.5, 0.0, 0.0703], ["N", 0.6667, 0.3333, 0.0703], ["N", 0.8333, 0.6667, 0.0703], ["N", 0.8333, 0.1667, 0.0703], ["Ga", 0.0, 0.5, 0.1128], ["Ga", 0.1667, 0.8333, 0.1128], ["Ga", 0.0, 0.0, 0.1128], ["Ga", 0.1667, 0.3333, 0.1128], ["Ga", 0.3333, 0.6667, 0.1128], ["Ga", 0.3333, 0.1667, 0.1128], ["Ga", 0.5, 0.5, 0.1128], ["Ga", 0.6667, 0.8333, 0.1128], ["Ga", 0.5, 0.0, 0.1128], ["Ga", 0.6667, 0.3333, 0.1128], ["Ga", 0.8333, 0.6667, 0.1128], ["Ga", 0.8333, 0.1667, 0.1128], ["N", 0.1667, 0.6667, 0.1268], ["N", 0.3333, 1.0, 0.1268], ["N", 0.1667, 0.1667, 0.1268], ["N", 0.3333, 0.5, 0.1268], ["N", 0.5, 0.8333, 0.1268], ["N", 0.5, 0.3333, 0.1268], ["N", 0.6667, 0.6667, 0.1268], ["N", 0.8333, 1.0, 0.1268], ["N", 0.6667, 0.1667, 0.1268], ["N", 0.8333, 0.5, 0.1268], ["N", 0.0, 0.8333, 0.1268], ["N", 1.0, 0.3333, 0.1268], ["Ga", 0.1667, 0.6667, 0.1693], ["Ga", 0.3333, 1.0, 0.1693], ["Ga", 0.1667, 0.1667, 0.1693], ["Ga", 0.3333, 0.5, 0.1693], ["Ga", 0.5, 0.8333, 0.1693], ["Ga", 0.5, 0.3333, 0.1693], ["Ga", 0.6667, 0.6667, 0.1693], ["Ga", 0.8333, 1.0, 0.1693], ["Ga", 0.6667, 0.1667, 0.1693], ["Ga", 0.8333, 0.5, 0.1693], ["Ga", 0.0, 0.8333, 0.1693], ["Ga", 1.0, 0.3333, 0.1693], ["N", 0.0, 0.5, 0.1832], ["N", 0.1667, 0.8333, 0.1832], ["N", 0.0, 0.0, 0.1832], ["N", 0.1667, 0.3333, 0.1832], ["N", 0.3333, 0.6667, 0.1832], ["N", 0.3333, 0.1667, 0.1832], ["N", 0.5, 0.5, 0.1832], ["N", 0.6667, 0.8333, 0.1832], ["N", 0.5, 0.0, 0.1832], ["N", 0.6667, 0.3333, 0.1832], ["N", 0.8333, 0.6667, 0.1832], ["N", 0.8333, 0.1667, 0.1832], ["Ga", 0.0, 0.5, 0.2257], ["Ga", 0.1667, 0.8333, 0.2257], ["Ga", 0.0, 0.0, 0.2257], ["Ga", 0.1667, 0.3333, 0.2257], ["Ga", 0.3333, 0.6667, 0.2257], ["Ga", 0.3333, 0.1667, 0.2257], ["Ga", 0.5, 0.5, 0.2257], ["Ga", 0.6667, 0.8333, 0.2257], ["Ga", 0.5, 0.0, 0.2257], ["Ga", 0.6667, 0.3333, 0.2257], ["Ga", 0.8333, 0.6667, 0.2257], ["Ga", 0.8333, 0.1667, 0.2257], ["N", 0.1667, 0.6667, 0.2396], ["N", 0.3333, 1.0, 0.2396], ["N", 0.1667, 0.1667, 0.2396], ["N", 0.3333, 0.5, 0.2396], ["N", 0.5, 0.8333, 0.2396], ["N", 0.5, 0.3333, 0.2396], ["N", 0.6667, 0.6667, 0.2396], ["N", 0.8333, 1.0, 0.2396], ["N", 0.6667, 0.1667, 0.2396], ["N", 0.8333, 0.5, 0.2396], ["N", 0.0, 0.8333, 0.2396], ["N", 1.0, 0.3333, 0.2396], ["H", 0.3333, 1.0, 0.2618], ["H", 0.1667, 0.1667, 0.2618], ["H", 0.3333, 0.5, 0.2618], ["H", 0.5, 0.8333, 0.2618], ["H", 0.6667, 0.6667, 0.2618], ["H", 0.6667, 0.1667, 0.2618], ["H", 0.8333, 0.5, 0.2618], ["H", 0.0, 0.8333, 0.2618], ["H", 1.0, 0.3333, 0.2618], ["O", 0.0307, 0.9764, 0.6477], ["O", 0.8632, 0.7143, 0.8385], ["O", 0.8366, 0.5502, 0.7963], ["Ti", 0.7937, 0.512, 0.7598], ["O", 0.7709, 0.245, 0.8443], ["O", 0.2744, 0.2825, 0.8169], ["O", 0.0363, 0.5194, 0.8127], ["O", 0.7429, 0.8206, 0.8672], ["Nb", 0.6521, 0.1598, 0.9368], ["O", 0.8232, 0.0298, 0.6952], ["Ti", 0.4758, 0.8505, 0.9067], ["O", 0.5853, 0.0164, 0.965], ["Ti", 0.998, 0.328, 0.9353], ["O", 0.1298, 0.7834, 0.9612], ["Nb", 0.8626, 0.0255, 0.7663], ["O", 0.8284, 0.2963, 0.9122], ["Nb", 0.3533, 0.0823, 0.8992], ["O", 0.4944, 0.8831, 0.8692], ["O", 0.3028, 0.2242, 0.9042], ["Ti", 0.6892, 0.7348, 0.7349], ["O", 0.3286, 0.1581, 0.6489], ["O", 0.6896, 0.1811, 0.7021], ["O", 0.6859, 0.5982, 0.903], ["O", 0.3568, 0.0949, 0.7984], ["O", 0.9686, 0.5734, 0.7438], ["O", 0.9949, 0.158, 0.9154], ["Ti", 0.3483, 0.5, 0.7595], ["O", 0.6965, 0.6716, 0.6985], ["O", 0.1305, 0.7352, 0.8519], ["O", 0.1912, 0.8515, 0.6476], ["O", 0.3815, 0.8755, 0.8102], ["O", 0.2732, 0.9445, 0.6951], ["Ti", 0.141, 0.6054, 0.736], ["Ti", 0.302, 0.925, 0.7789], ["Ti", 0.4782, 0.8369, 0.7378], ["O", 0.5773, 0.2234, 0.8987], ["O", 0.0121, 0.6832, 0.9115], ["O", 0.5334, 0.5313, 0.9605], ["Nb", 0.8449, 0.0021, 0.8965], ["O", 0.541, 0.4994, 0.6497], ["O", 0.6682, 0.3248, 0.7556], ["O", 0.3304, 0.0002, 0.8645], ["O", 0.0659, 0.0008, 0.8374], ["O", 0.8733, 0.8655, 0.9159], ["Ti", 0.1317, 0.4947, 0.6677], ["Ti", 0.6792, 0.6149, 0.8647], ["O", 0.6552, 0.8884, 0.7508], ["Nb", 0.0874, 0.1788, 0.827], ["O", 0.7837, 0.1654, 0.6501], ["Ti", 0.9938, 0.1753, 0.7026], ["O", 0.6673, 0.8707, 0.649], ["O", 0.1156, 0.8014, 0.7933], ["Nb", 0.702, 0.5458, 0.671], ["Nb", 0.2629, 0.1623, 0.7756], ["O", 0.4473, 0.0036, 0.9227], ["O", 0.5006, 0.5465, 0.8516], ["Ti", 0.0925, 0.626, 0.8859], ["O", 0.2896, 0.6646, 0.6493], ["Ti", 0.1716, 0.6521, 0.9427], ["Ti", 0.3358, 0.8297, 0.8465], ["O", 0.3189, 0.1876, 0.9607], ["Ti", 0.3207, 0.8377, 0.6721], ["O", 0.1328, 0.3609, 0.8479], ["Ti", 0.182, 0.16, 0.9372], ["Ti", 0.0011, 0.8256, 0.9367], ["O", 0.1381, 0.1372, 0.6949], ["O", 0.1712, 0.9753, 0.9178], ["O", 0.2326, 0.0162, 0.752], ["O", 0.1068, 0.4913, 0.9132], ["O", 0.3542, 0.3372, 0.7559], ["O", 0.4743, 0.6518, 0.7376], ["O", 0.3647, 0.5502, 0.7968], ["O", 0.1378, 0.2976, 0.9579], ["O", 0.5292, 0.7224, 0.9154], ["Nb", 0.6497, 0.6797, 0.9375], ["O", 0.2745, 0.743, 0.9055], ["O", 0.6959, 0.8314, 0.9618], ["O", 0.982, 0.4812, 0.6486], ["O", 0.4869, 0.0054, 0.7532], ["O", 0.3052, 0.6416, 0.848], ["O", 0.7775, 0.1435, 0.7623], ["O", 0.6977, 0.4539, 0.859], ["O", 0.3215, 0.6827, 0.9616], ["O", 0.0014, 0.1695, 0.7404], ["O", 0.9159, 0.0777, 0.8592], ["O", 0.9507, 0.4675, 0.8676], ["O", 0.6404, 0.2884, 0.9601], ["O", 0.7827, 0.4618, 0.6972], ["Ti", 0.9706, 0.3644, 0.8327], ["Ti", 0.874, 0.8876, 0.8372], ["O", 0.8683, 0.8837, 0.7449], ["O", 0.842, 0.2075, 0.9598], ["O", 0.9884, 0.3461, 0.6935], ["O", 0.8419, 0.694, 0.9586], ["O", 0.8177, 0.9314, 0.8035], ["Ti", 0.653, 0.166, 0.7426], ["Nb", 0.7461, 0.3329, 0.8752], ["Nb", 0.1871, 0.0288, 0.6713], ["O", 0.1694, 0.3739, 0.6496], ["O", 0.9631, 0.2277, 0.8077], ["O", 0.4822, 0.9698, 0.6508], ["O", 0.8413, 0.6646, 0.6473], ["O", 0.6904, 0.6012, 0.7554], ["O", 0.0304, 0.4867, 0.962], ["Ti", 0.3323, 0.5058, 0.8355], ["O", 0.4989, 0.8752, 0.6996], ["O", 0.0417, 0.9915, 0.9605], ["O", 0.6893, 0.0107, 0.9099], ["O", 0.1919, 0.6461, 0.6978], ["Ti", 0.6685, 0.9967, 0.6722], ["Ti", 0.9989, 0.6705, 0.8175], ["Ti", 0.805, 0.3304, 0.6772], ["O", 0.2882, 0.7607, 0.7532], ["O", 0.073, 0.0979, 0.7855], ["O", 0.691, 0.3601, 0.6496], ["O", 0.1811, 0.4707, 0.7466]]}, "definitions": "The barrier for holes is the channel's valence edge less the insulator's, and that for electrons is the insulator's conduction edge less the channel's. By our own rule, the glass's valence edge passes over one filled level for every 20 anions, which in oxides usually puts it 0.2 to 0.7 eV under the highest, and with nitrogen can put it further. Its conduction edge passes over up to as many empty levels that are spread over fewer than ten atoms.", "run_times": ["r²SCAN and HSE06 on the channel's crystal (4 atoms): 11 s on 16 vCPUs (Intel Xeon).", "melt, quench and vibrations of the glass with PET-MAD, 6 runs (104 atoms): 1,478 to 1,916 s each on 4 vCPUs (AMD EPYC).", "r²SCAN relaxation of the glass in the DFT code, 6 runs (104 atoms): 357 to 1,342 s each on 16 vCPUs (AMD EPYC, Intel Xeon).", "levels of the glass in the DFT code, once with HSE06 and twice with dielectric-dependent PBE0, 6 runs (104 atoms): 288 to 648 s each on 16 vCPUs (AMD EPYC).", "melt and quench of the insulator on the channel with PET-MAD, 10 runs (284 atoms): 858 to 3,397 s each on 16 vCPUs (AMD EPYC, Intel Xeon).", "r²SCAN relaxation of the stack in the DFT code, 10 runs (374 atoms): 404 to 1,042 s each on 16 vCPUs (AMD EPYC, Intel Xeon)."]}